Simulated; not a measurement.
{"formula": "Pb5Ge3O11", "space_group": "P3", "property": "relaxed structure and ground state", "method": {"name": "BEEF-vdW", "program": "VASP 6.6.1", "in_general": "The crystal is relaxed with density functional theory in VASP, a plane-wave PAW code, using BEEF-vdW, a nonlocal van der Waals functional that was trained on molecules, solids and surfaces, with spin. DFT starts from a learned potential's guess (PET-MAD or PET-OMat) where that lies near the starting structure, and from the starting structure too where the guess goes far. A few collinear magnetic orders are tried wherever a moment survives, and the relaxation keeps the starting symmetry unless such an order lowers it. All this is at 0 K, for perfectly ordered crystals, without zero-point energy, spin–orbit coupling or a Hubbard U. VASP gives the energies, forces and stresses, and our own optimiser moves the atoms and the cell, with the stress corrected for the finite cutoff.", "caveats": ["Spin–orbit coupling, which is left out, may narrow this gap. In our tests on 186 insulators with lead, pooled over methods from PBE and r²SCAN to hybrids and G₀W₀, it took 0.3 eV off the gap in the median, and up to 1.4."]}, "values": {"volume_Å3_per_atom": 18.48, "density_g_per_cm3": 6.76, "formation_energy_eV_per_atom": -1.453, "band_gap_eV": 2.58, "least_direct_gap_eV": 2.65, "magnetic_order": "none"}, "structure": {"cell": {"a": 10.512, "c": 11.006}, "sites": [["Pb", "1a", 0, 0, 0], ["Pb", "1a", 0, 0, 0.3248], ["Pb", "1a", 0, 0, 0.6444], ["Pb", "1b", "1/3", "2/3", 0.3275], ["Pb", "1b", "1/3", "2/3", 0.6658], ["Pb", "1b", "1/3", "2/3", 0.9883], ["Pb", "3d", 0.392, 0.0567, 0.5112], ["Pb", "3d", 0.4031, 0.0738, 0.1404], ["Pb", "3d", 0.405, 0.3359, 0.8507], ["Ge", "3d", 0.055, 0.7142, 0.1706], ["Ge", "3d", 0.0505, 0.3252, 0.8307], ["Ge", "3d", 0.0609, 0.7062, 0.4713], ["O", "3d", 0.0234, 0.6212, 0.3187], ["O", "3d", 0.0848, 0.8405, 0.8681], ["O", "3d", 0.1525, 0.521, 0.8289], ["O", "3d", 0.1767, 0.4259, 0.1553], ["O", "3d", 0.1712, 0.1655, 0.4849], ["O", "3d", 0.1916, 0.1475, 0.1625], ["O", "3d", 0.2002, 0.4591, 0.4787], ["O", "3d", 0.2867, 0.0412, 0.6923], ["O", "3d", 0.3602, 0.0958, 0.9398], ["O", "3d", 0.4313, 0.4165, 0.0625], ["O", "3d", 0.4376, 0.4229, 0.5786]], "relaxed_in": "BEEF-vdW", "starting_structure": "a measured one from the Crystallography Open Database", "before_relaxation": {"space_group": "P3", "cell": {"a": 10.229, "c": 10.663}, "sites": [["Pb", "1a", 0, 0, 0], ["Pb", "1a", 0, 0, 0.3237], ["Pb", "1a", 0, 0, 0.6526], ["Pb", "1b", "1/3", "2/3", 0.3255], ["Pb", "1b", "1/3", "2/3", 0.6631], ["Pb", "1b", "1/3", "2/3", 0.9866], ["Pb", "3d", 0.3967, 0.0619, 0.5056], ["Pb", "3d", 0.4098, 0.0801, 0.1395], ["Pb", "3d", 0.4155, 0.3394, 0.8396], ["Ge", "3d", 0.0526, 0.715, 0.1665], ["Ge", "3d", 0.0536, 0.3258, 0.8255], ["Ge", "3d", 0.0627, 0.7098, 0.4707], ["O", "3d", 0.0218, 0.6218, 0.3171], ["O", "3d", 0.0808, 0.8297, 0.8602], ["O", "3d", 0.1507, 0.5223, 0.8276], ["O", "3d", 0.1659, 0.4175, 0.1643], ["O", "3d", 0.1685, 0.1623, 0.491], ["O", "3d", 0.1873, 0.1429, 0.1617], ["O", "3d", 0.1933, 0.4562, 0.4816], ["O", "3d", 0.2938, 0.0454, 0.6898], ["O", "3d", 0.3482, 0.0913, 0.9431], ["O", "3d", 0.425, 0.4213, 0.0585], ["O", "3d", 0.4408, 0.4292, 0.5841]]}}, "measured": ["Measured at 298 K: a = 10.229 Å and c = 10.663 Å (Baikie et al., Acta Crystallographica B, 2010; COD 2104666). The relaxed volume is 9.0% larger. In the measured cell, the relaxed fractional coordinates put every atom within 0.15 Å of its measured place."], "notes_on_the_results": {"notes": ["Relaxed Pb₅Ge₃O₁₁: space group P3, 57 atoms in the primitive cell, 18.48 Å³ per atom, 6.76 g/cm³", "Neighbours: Pb1 has 6 O (3 at 2.56 and 3 at 2.68 Å). Pb2 has 6 O (3 at 2.50 and 3 at 2.55 Å) [PbO₆ trigonal prism]. Pb3, Pb5 and Pb6 have 6 O (3 at 2.47 to 2.50 and 3 at 2.81 to 2.89 Å) [more O from 3.34 Å]. Pb4 has 6 O (3 at 2.54 and 3 at 2.92 Å) [3 more O at 3.05 Å]. Pb7 has 3 O (1 at 2.25, 1 at 2.32 and 1 at 2.37 Å) [PbO₃ trigonal pyramid]. Pb8 has 4 O at 2.29 to 2.71 Å [PbO₄, all to one side, with angles of 80 to 164°]. Pb9 has 4 O at 2.27 to 2.81 Å [PbO₄, all to one side, with angles of 77 to 162°; 1 more O at 3.10 Å]. Ge1, Ge2 and Ge3 have 4 O at 1.75 to 1.85 Å [GeO₄ tetrahedron, angles 102 to 116°]. O1 has 2 Ge at 1.84 and 1.85 Å (127° apart). O2 and O8 have 1 Ge at 1.77 to 1.78 Å and 2 Pb (1 at 2.25 to 2.27 and 1 at 2.68 to 2.87 Å). O3 has 1 Ge at 1.78 Å and 3 Pb (1 at 2.47, 1 at 2.50 and 1 at 2.81 Å). O4 has 1 Ge at 1.78 Å and 3 Pb (1 at 2.31, 1 at 2.89 and 1 at 2.92 Å). O5, O9 and O10 have 1 Ge at 1.75 to 1.80 Å and 2 Pb at 2.29 to 2.52 Å. O6 and O7 have 1 Ge at 1.76 to 1.81 Å and 3 Pb at 2.37 to 2.81 Å. O11 has 1 Ge at 1.76 Å and 1 Pb at 2.32 Å (Ge–O–Pb 116°). The shortest Ge–Ge distance is 3.31 Å, Pb–Ge 3.47 Å and Pb–Pb 3.52 Å.", "Formation energy: −1.453 eV per atom, from fcc Pb (space group Fm-3m), Ge (space group Fd-3m) and O₂ molecules.", "Magnetism: no moments survive from a start with parallel spins.", "Band gap (BEEF-vdW): 2.58 eV, indirect, from A to L. The least direct gap is 2.65 eV, at L. Spin–orbit coupling, which is left out, may narrow this gap. In our tests on 186 insulators with lead, pooled over methods from PBE and r²SCAN to hybrids and G₀W₀, it took 0.3 eV off the gap in the median, and up to 1.4."]}, "run_times": {"this_calculation": ["The learned potential PET-MAD, first guess at the structure, which DFT may not use (57 atoms): 19 s on 4 vCPUs (Intel Xeon).", "VASP, BEEF-vdW single point, 2 runs (57 atoms): 15 min (9 k-points, spin-polarised, light settings) and 26 min (3×3×3 k-mesh) on 32 vCPUs (AMD EPYC).", "The learned potential PET-OMat, finite-difference Hessian to precondition DFT's relaxation (57 atoms): 21 s on 4 vCPUs (Intel Xeon).", "VASP, BEEF-vdW relaxation (57 atoms, 9 k-points, 4 steps): 26 min on 32 vCPUs (Intel Xeon).", "VASP, BEEF-vdW single point with band energies (57 atoms, 12 k-points, bands at 30 k-points): 42 min on 32 vCPUs (AMD EPYC).", "Together these used 58 vCPU-hours."]}}